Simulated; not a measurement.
{"formula": "GeV4Te4S4", "space_group": "F-43m", "property": "electric field gradients and quadrupole couplings", "method": {"name": "r²SCAN", "program": "dft", "known_error": "In our tests on 74 crystals, none a known magnet or with a U, 83 quadrupole couplings lay typically 10% from the measured ones, but small ones can be far off, and in four salts with nearly degenerate d orbitals Fe's Mössbauer splittings were mostly 1.6 to 3 times too large."}, "notes": ["The gradients are for atoms at rest. Vzz is the tensor's principal value of largest size. A coupling is the size of eQVzz/h, for the isotope's tabulated quadrupole moment Q (Stone, IAEA, INDC(NDS)-0833, 2021).", "Spin–orbit coupling is left out, which can move the gradients at and beside Te. In our tests it moved some heavy elements' by next to nothing, and Bi's in Bi₂Se₃ by over half.", "The gradients are those of the magnetic state, whose order, uneven filling of the orbitals or slight distortion can give a site a gradient or an asymmetry that the structure's symmetry forbids. Where it makes a site's atoms differ, the largest is given. An NQR line leaves out the hyperfine field of that order, which would split it.", "The remaining notes are on the crystal's structure and ground state.", "r²SCAN can choose the wrong magnetic order, or give one to a crystal that really has none."], "caution": "The crystal's structure or ground state is in some doubt; see the notes after the results.", "structure": {"cell": {"a": 10.773}, "sites": [["Ge", "4a", 0, 0, 0], ["V", "16e", 0.402, 0.402, 0.402], ["Te", "16e", 0.1372, 0.1372, 0.1372], ["S", "16e", 0.6158, 0.6158, 0.6158]], "relaxed_in": "r²SCAN", "starting_structure": "a calculated one, made by putting other elements into a structure from the Materials Project or the Crystallography Open Database and relaxing it with the learned potential PET-OMat"}, "values": {"sites": {"Ge": {"Vzz_1e21_V_per_m2": 0.148, "asymmetry": 0.0, "isotope": "73Ge", "quadrupole_coupling_size_MHz": 0.7, "highest_NQR_line_MHz": 0.117}, "V": {"Vzz_1e21_V_per_m2": -2.28, "asymmetry": 0.29, "Vzz_axis": "at 59° to its shortest bond (to S)", "isotope": "51V", "quadrupole_coupling_size_MHz": 2.86, "highest_NQR_line_MHz": 0.608}, "Te": {"Vzz_1e21_V_per_m2": 45.9, "asymmetry": 0.02}, "S": {"Vzz_1e21_V_per_m2": -3.46, "asymmetry": 0.11, "isotope": "33S", "quadrupole_coupling_size_MHz": 5.8, "highest_NQR_line_MHz": 2.91}}}, "ground_state": {"method": "r²SCAN", "program": "dft", "energy_above_hull_meV_per_atom": 68, "magnetic_order": "antiferromagnetic"}, "notes_on_the_results": {"notes": ["By Löwdin's projections, V's d orbitals hold 3.81 electrons, and dxy + dx²−y² − (dxz + dyz)/2 − dz² is −0.15, with z along the axis of Vzz. These counts move charge from anions to cations, so they compare only between sites with like neighbours, and to about 0.03 electron. A positive imbalance makes Vzz more positive, but uneven p orbitals, which aren't counted, often outweigh it.", "The remaining notes are on the crystal's structure and ground state.", "In its magnetic order, a distortion strains the crystal by up to 1.1% and shifts atoms by up to 0.02 Å, which is averaged out in the structure that is given.", "The ground state's band edges weren't searched for again with spin–orbit coupling, so its gap with that may be too wide.", "Calculated moments can open a gap as narrow as this crystal's in one that is really a metal, as r²SCAN's do in TaSe₂, though a real gap may also be wider."]}, "run_times": {"this_property": ["r²SCAN single point with electric field gradients (26 atoms, 64 k-points, spin-polarised): 42 s on 16 vCPUs (AMD EPYC).", "r²SCAN single point (26 atoms, 64 k-points, spin-polarised): 45 s on 16 vCPUs (AMD EPYC).", "Together these used 23 vCPU-minutes."]}}